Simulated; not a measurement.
{"material": "Pnma NiSi(111) on Im-3m Cr(100)", "family": "joints between two conductors", "design": {"substrate": "Cr", "film": "NiSi", "fit": 1}, "method": "One abrupt interface between two stoichiometric slabs in vacuum, at 0 K, with the film strained to the substrate. Indices are on the axes of each space group's standard setting. Each crystal was relaxed beforehand in r²SCAN+rVV10 in VASP. The learned potential PET-MAD ranked its faces and endings, and with D3 chose the arrangement, and but for magnetic metals and some other magnets set the film's thinning and inner displacements and each slab's far face, which DFT holds as they are. r²SCAN+rVV10 in our DFT code (PAW, 480 eV, dipole correction) relaxed up to 6 Å on each side of the interface, and the same atoms of each slab alone, for up to three pairs of endings. The values are those of the pair with the highest work of separation less the cost of its two cuts, which is the potential's less what the bare slabs gain in DFT.", "check_against_measurements": {"summary": "The works were compared with published values for 30 pairs. The 6 pairs of solid elements, whose values rest on estimated surface energies, were 0.27 J/m² off (root mean square), but the 24 of a metal on a carbide, nitride or boride, mostly measured as liquid drops and then raised by 28% (the median by which the solid metals' calculated surface energies exceed their liquids' measured surface tensions), were 1.3 J/m² too high on average, and their differences hardly beat predicting none (1.15 against 1.26 J/m²). The work functions of 41 faces, nearly all of elements, were 0.31 eV off, and 0.11 eV too low on average. Works between other compounds, and the distance, are unchecked. About a fifth of the library was added after this comparison: most of its magnets, ordered alloys and semimetals, every crystal of over 24 atoms, and those with Pr, Nd or a noble gas.", "properties": {"work of separation": {"bar": "missed, with an error in a change of 1.18 J/m², against a bar of 0.45 and 1.44 for predicting no change", "least_change_taken_as_resolved": "1.45 J/m²"}, "contact potential": {"bar": "missed, with an error in a change of 0.41 eV, against a bar of 0.30 and 0.82 for predicting no change", "least_change_taken_as_resolved": "0.45 eV"}}}, "warnings": ["r²SCAN makes chromium's moments several times too large, and its real order is a spin-density wave, so these values needn't be real chromium's.", "Chromium's calculated lattice constant is 2.3% over the measured one, so the strains aren't real chromium's.", "Nothing tests how far the two crystals would react in time, or whether this interface could be grown. Other faces, endings or oxygen contents can give very different values."], "caution": "Some of these results are doubtful; see the notes after them.", "substrate": {"formula": "Cr", "space_group": "Im-3m", "lattice_lengths_A": [2.951, 2.951, 2.951], "face": "(100)", "cells_in_the_ending": 1, "outer_planes_before_relaxing": "Cr, Cr at 1.5 Å, Cr at 3.0 Å", "space_group_note": "The group is that without the spins. The cell was relaxed in a magnetic order of lower symmetry.", "bare_work_function_eV": 3.81}, "film": {"formula": "NiSi", "space_group": "Pnma", "lattice_lengths_A": [5.109, 3.329, 5.567], "face": "(111)", "cells_in_the_ending": 1, "outer_planes_before_relaxing": "Ni, NiSi at 0.8 Å, NiSi₂ at 1.2 Å, Si at 1.5 Å (the cut goes through a plane of Ni₂, and leaves it partly filled, with Ni)", "on_the_relaxed_bare_face": "each element's outermost atom lies at a depth of 0.0 Å for Ni and 0.3 Å for Si", "note": "The lattice lengths are the unstrained crystal's, and the bare levels the strained film's.", "bare_work_function_eV": 4.8}, "fit": "2 cells of NiSi(111) on 9 of Cr(100), with [01-1] along [012], in 78.4 Å² and 152 atoms; the film is strained by +3.7% and −0.5% in the plane and −0.6% along its normal", "values": {"work_of_separation_J_per_m2": 3.51, "shortest_distance_across_A": 2.4, "contact_potential_eV": 0.99}, "standard_errors": {"work_of_separation_J_per_m2": 0.14, "contact_potential_eV": 0.14, "shortest_distance_across_A": 0.05}, "definitions": {"work_of_separation_J_per_m2": "The energy to part the interface into two relaxed slabs, with the film still strained.", "shortest_distance_across_A": "The shortest distance between an atom of the substrate and one of the film.", "contact_potential_eV": "The film's work function less the substrate's, on the bare faces that join.", "standard_errors": "Rough allowances for tied endings, a field in a slab, charge in r²SCAN's bands or a semimetal's gap on the k-mesh. They aren't statistical, and leave out the method's own error."}, "search": ["the learned potential PET-MAD, with D3's dispersion, relaxed 30 placings of 3 pairs of endings, and has a work of separation of 4.75 J/m² for this one", "Cr ends, before relaxing and in one cell of its face, in Cr, Cr at 1.5 Å, Cr at 3.0 Å", "NiSi ends, before relaxing and in one cell of its face, in Ni, NiSi at 0.8 Å, NiSi₂ at 1.2 Å, Si at 1.5 Å (the cut goes through a plane of Ni₂, and leaves it partly filled, with Ni)", "the potential has no spin, and was given V in place of Cr", "in the search, magnetic Cr kept its bulk's structure throughout"], "other_endings": ["in the same DFT with NiSi ending in Ni₂, NiSi at 1.1 Å, NiSi₂ at 1.4 Å, Si at 1.8 Å, which ranks 0.12 J/m² behind: contact potential +0.71 eV and work of separation 3.48 J/m², with a bare work function of 4.52 eV for NiSi and Ni–Cr nearest across (its joined cell's furthest atom, of Ni, moved 1.79 Å; less sure, for a rearranged joined cell)", "in the same DFT with NiSi ending in NiSi, NiSi₂ at 0.4 Å, Si at 0.8 Å, Ni₂ at 1.6 Å, which ranks 0.36 J/m² behind: contact potential +1.03 eV and work of separation 3.24 J/m², with a bare work function of 4.84 eV for NiSi and Si–Cr nearest across (its joined cell's furthest atom, of Si, moved 2.17 Å; less sure, for a rearranged joined cell and the start of a reaction or of mixing)", "another pair of endings ties with the first, in this ranking or in the potential's alone, so its values could have come first"], "bonding": "shortest distance across 2.40 Å (Si–Cr, the film's atom first); contacts within 1.17 times their covalent radii and 0.7 Å of both atoms' shortest: Si–Cr 31.9 per nm² at 2.40–2.88 Å, Ni–Cr 17.9 per nm² at 2.41–2.94 Å", "magnetism": ["bulk Cr is antiferromagnetic, with 2.7 µB on Cr, which came lowest from 3 collinear starts in VASP's r²SCAN before it was relaxed, by 293 meV for each magnetic atom; longer and non-collinear orders weren't tried, and the real crystal's may differ", "in our DFT code's spheres, which differ from VASP's, its magnetic atoms nearest the interface have 2.2 to 3.0 µB on Cr, against 3.3 µB on Cr at the bare face; inside the slab they have 2.5 µB on Cr", "Cr's cells are counted as magnetic ones, and its slab's moments needn't cancel", "with spins started as in the bulk, the joined cell has −4.8 µB, and its parts 0.0"], "moments_of_the_structures_atoms_bohr_magnetons": [-3.29, 2.66, -2.46, 2.51, -2.44, 2.5, -2.28, 2.63, -3.29, 2.66, -2.47, 2.52, -2.47, 2.53, -2.33, 2.19, -3.28, 2.65, -2.46, 2.5, -2.41, 2.45, -2.27, 2.73, -3.28, 2.66, -2.46, 2.51, -2.41, 2.5, -2.24, 2.17, -3.29, 2.66, -2.47, 2.5, -2.47, 2.48, -2.37, 2.57, -3.29, 2.66, -2.48, 2.5, -2.48, 2.45, -2.42, 2.47, -3.29, 2.66, -2.48, 2.53, -2.51, 2.5, -2.5, 3.02, -3.29, 2.66, -2.48, 2.52, -2.53, 2.53, -2.59, 2.39, -3.29, 2.66, -2.46, 2.51, -2.46, 2.49, -2.42, 2.69, 0.01, 0.0, -0.0, -0.0, 0.0, 0.01, 0.0, 0.0, 0.0, 0.0, -0.01, 0.0, -0.0, -0.01, -0.0, -0.0, 0.0, 0.0, 0.0, -0.0, -0.0, 0.01, 0.0, 0.0, -0.01, 0.0, -0.01, -0.0, 0.0, 0.01, 0.0, -0.05, -0.01, -0.01, 0.08, -0.01, -0.06, 0.24, -0.05, 0.48, 0.02, 0.0, 0.0, -0.0, 0.0, -0.0, -0.0, -0.0, 0.0, 0.0, -0.01, 0.0, -0.0, 0.0, 0.0, 0.01, 0.0, 0.0, 0.01, -0.0, -0.0, 0.0, -0.0, 0.01, -0.01, -0.0, -0.03, -0.0, -0.01, -0.04, 0.0, 0.01, 0.01, -0.04, 0.09, -0.06, -0.04, 0.13, -0.06, 0.03], "structure": {"cell_A": [[2.951, 5.902, 0.0], [-11.803, 2.951, 0.0], [0.0, 0.0, 35.84]], "symbols": "Cr Cr Cr Cr Cr Cr Cr Cr Cr Cr Cr Cr Cr Cr Cr Cr Cr Cr Cr Cr Cr Cr Cr Cr Cr Cr Cr Cr Cr Cr Cr Cr Cr Cr Cr Cr Cr Cr Cr Cr Cr Cr Cr Cr Cr Cr Cr Cr Cr Cr Cr Cr Cr Cr Cr Cr Cr Cr Cr Cr Cr Cr Cr Cr Cr Cr Cr Cr Cr Cr Cr Cr Ni Si Ni Si Si Ni Si Ni Ni Si Ni Si Si Ni Si Ni Ni Si Ni Si Si Ni Si Ni Ni Si Ni Si Si Ni Si Ni Ni Si Ni Si Si Ni Si Ni Ni Si Ni Si Si Ni Si Ni Ni Si Ni Si Si Ni Si Ni Ni Si Ni Si Si Ni Si Ni Ni Si Ni Si Si Ni Si Ni Ni Si Ni Si Si Ni Si Ni", "substrate_atoms": 72, "positions_from_the_learned_potential_A": [[-7.38, 4.43, 6.53], [-8.85, 2.95, 8.0], [-7.38, 4.43, 9.48], [-8.85, 2.95, 10.95], [-7.38, 4.43, 12.43], [-8.85, 2.95, 13.9], [-7.38, 4.43, 15.38], [-8.85, 2.95, 16.86], [-7.38, 7.38, 6.53], [-8.85, 5.9, 8.0], [-7.38, 7.38, 9.48], [-8.85, 5.9, 10.95], [-7.38, 7.38, 12.43], [-8.85, 5.9, 13.9], [-7.38, 7.38, 15.38], [-8.85, 5.9, 16.86], [-4.43, 4.43, 6.53], [-5.9, 2.95, 8.0], [-4.43, 4.43, 9.48], [-5.9, 2.95, 10.95], [-4.43, 4.43, 12.43], [-5.9, 2.95, 13.9], [-4.43, 4.43, 15.38], [-5.9, 2.95, 16.86], [-4.43, 7.38, 6.53], [-5.9, 5.9, 8.0], [-4.43, 7.38, 9.48], [-5.9, 5.9, 10.95], [-4.43, 7.38, 12.43], [-5.9, 5.9, 13.9], [-4.43, 7.38, 15.38], [-5.9, 5.9, 16.86], [-1.48, 4.43, 6.53], [-2.95, 2.95, 8.0], [-1.48, 4.43, 9.48], [-2.95, 2.95, 10.95], [-1.48, 4.43, 12.43], [-2.95, 2.95, 13.9], [-1.48, 4.43, 15.38], [-2.95, 2.95, 16.86], [-4.43, 1.48, 6.53], [-2.95, 5.9, 8.0], [-4.43, 1.48, 9.48], [-2.95, 5.9, 10.95], [-4.43, 1.48, 12.43], [-2.95, 5.9, 13.9], [-4.43, 1.48, 15.38], [-2.95, 5.9, 16.86], [-10.33, 4.43, 6.53], [0.0, 0.0, 8.0], [-10.33, 4.43, 9.48], [0.0, 0.0, 10.95], [-10.33, 4.43, 12.43], [0.0, 0.0, 13.9], [-10.33, 4.43, 15.38], [0.0, 0.0, 16.86], [1.48, 4.43, 6.53], [-0.0, 2.95, 8.0], [1.48, 4.43, 9.48], [-0.0, 2.95, 10.95], [1.48, 4.43, 12.43], [-0.0, 2.95, 13.9], [1.48, 4.43, 15.38], [-0.0, 2.95, 16.86], [-1.48, 1.48, 6.53], [-0.0, 5.9, 8.0], [-1.48, 1.48, 9.48], [-0.0, 5.9, 10.95], [-1.48, 1.48, 12.43], [-0.0, 5.9, 13.9], [-1.48, 1.48, 15.38], [-0.0, 5.9, 16.86], [-6.09, 2.31, 29.31], [-4.22, 1.07, 29.05], [-8.47, 3.13, 28.77], [-3.36, 4.52, 28.72], [-4.61, 6.67, 28.86], [-6.8, 6.71, 28.48], [-6.46, 4.38, 28.42], [-4.63, 3.01, 27.55], [-2.74, 6.39, 27.34], [-8.28, 3.53, 26.6], [-5.12, 7.08, 26.46], [-2.91, 2.34, 26.24], [-4.02, 4.86, 26.24], [-6.26, 4.58, 26.07], [-6.06, 2.22, 25.88], [-1.27, 6.71, 25.13], [-2.27, 4.18, 24.86], [-4.87, 7.18, 24.16], [-4.67, 4.83, 23.97], [-6.9, 4.54, 23.8], [-3.56, 2.63, 23.77], [-5.8, 2.34, 23.61], [-2.64, 5.89, 23.41], [-8.19, 2.97, 22.64], [-6.22, 6.29, 22.46], [-4.39, 4.85, 21.7], [-4.15, 2.58, 21.45], [-6.44, 2.26, 21.26], [-7.54, 4.86, 21.28], [-2.34, 6.09, 21.28], [-2.06, 3.69, 20.88], [-4.81, 6.51, 20.27], [-5.84, 4.07, 19.99], [-3.92, 2.83, 19.24], [-0.78, 6.52, 19.07], [-2.92, 5.83, 19.23], [-4.49, 7.38, 18.15], [-6.96, 7.27, 18.3], [-7.31, 4.53, 18.22], [-4.46, 4.59, 18.08], [1.28, 3.79, 29.31], [-8.64, 5.5, 29.05], [-1.09, 4.6, 28.77], [-10.74, 3.04, 28.72], [-0.18, 2.24, 28.86], [-2.37, 2.28, 28.48], [0.91, 5.85, 28.42], [-9.06, 7.43, 27.55], [-10.12, 4.92, 27.34], [-0.9, 5.0, 26.6], [-0.69, 2.66, 26.46], [-7.34, 6.77, 26.24], [-11.4, 3.39, 26.24], [1.12, 6.05, 26.07], [1.32, 3.7, 25.88], [-8.65, 5.23, 25.13], [-9.64, 2.7, 24.86], [-0.45, 2.75, 24.16], [-0.24, 0.41, 23.97], [0.47, 6.01, 23.8], [-7.99, 7.06, 23.77], [1.58, 3.81, 23.61], [-10.02, 4.42, 23.41], [-0.8, 4.49, 22.68], [-1.8, 1.98, 22.41], [0.02, 0.69, 21.67], [-8.64, 7.06, 21.52], [0.91, 3.88, 21.27], [-0.13, 6.33, 21.34], [-9.77, 4.79, 21.14], [-6.59, 7.82, 20.96], [-0.25, 2.36, 19.95], [1.53, 5.84, 19.9], [-8.88, 6.87, 19.28], [-8.11, 3.07, 19.77], [-10.27, 4.55, 18.2], [0.58, 4.26, 18.71], [-1.73, 4.02, 18.61], [-1.54, 1.52, 18.21], [-10.87, 3.08, 19.68]], "relaxed_positions_A": [[-7.38, 4.43, 6.53], [-8.85, 2.95, 8.0], [-7.38, 4.43, 9.48], [-8.85, 2.95, 10.95], [-7.39, 4.44, 12.43], [-8.86, 2.97, 13.92], [-7.38, 4.45, 15.4], [-8.84, 3.08, 16.93], [-7.38, 7.38, 6.53], [-8.85, 5.9, 8.0], [-7.38, 7.38, 9.48], [-8.85, 5.9, 10.95], [-7.38, 7.39, 12.44], [-8.86, 5.92, 13.93], [-7.39, 7.43, 15.4], [-8.8, 5.99, 16.91], [-4.43, 4.43, 6.53], [-5.9, 2.95, 8.0], [-4.43, 4.43, 9.48], [-5.9, 2.95, 10.95], [-4.43, 4.43, 12.41], [-5.91, 2.96, 13.89], [-4.42, 4.44, 15.33], [-5.88, 2.94, 16.88], [-4.43, 7.38, 6.53], [-5.9, 5.9, 8.0], [-4.43, 7.38, 9.48], [-5.9, 5.9, 10.95], [-4.43, 7.39, 12.42], [-5.9, 5.92, 13.83], [-4.41, 7.42, 15.36], [-5.92, 5.97, 16.54], [-1.48, 4.43, 6.53], [-2.95, 2.95, 8.0], [-1.48, 4.43, 9.48], [-2.95, 2.95, 10.95], [-1.47, 4.42, 12.42], [-2.95, 2.94, 13.88], [-1.49, 4.4, 15.37], [-3.06, 2.92, 16.74], [-4.43, 1.48, 6.53], [-2.95, 5.9, 8.0], [-4.43, 1.48, 9.48], [-2.95, 5.9, 10.95], [-4.42, 1.47, 12.41], [-2.95, 5.9, 13.86], [-4.43, 1.47, 15.31], [-2.87, 5.92, 16.71], [-10.33, 4.43, 6.53], [0.0, 0.0, 8.0], [-10.33, 4.43, 9.48], [0.0, 0.0, 10.95], [-10.33, 4.43, 12.45], [-0.01, 0.01, 13.96], [-10.34, 4.44, 15.48], [0.02, -0.03, 17.11], [1.48, 4.43, 6.53], [0.0, 2.95, 8.0], [1.48, 4.43, 9.48], [0.0, 2.95, 10.95], [1.47, 4.43, 12.44], [-0.01, 2.94, 13.93], [1.48, 4.42, 15.43], [-0.04, 2.93, 16.9], [-1.48, 1.48, 6.53], [0.0, 5.9, 8.0], [-1.48, 1.48, 9.48], [0.0, 5.9, 10.95], [-1.47, 1.47, 12.45], [0.0, 5.89, 13.91], [-1.5, 1.44, 15.49], [-0.06, 5.81, 16.86], [-6.09, 2.3, 29.34], [-4.21, 1.06, 29.07], [-8.46, 3.11, 28.79], [-3.36, 4.5, 28.75], [-4.61, 6.66, 28.88], [-6.79, 6.69, 28.51], [-6.46, 4.36, 28.44], [-4.63, 2.99, 27.58], [-2.74, 6.38, 27.37], [-8.28, 3.51, 26.62], [-5.11, 7.07, 26.48], [-2.91, 2.33, 26.26], [-4.02, 4.85, 26.26], [-6.25, 4.56, 26.09], [-6.05, 2.21, 25.91], [-1.27, 6.69, 25.16], [-2.26, 4.16, 24.89], [-4.87, 7.16, 24.19], [-4.66, 4.82, 23.99], [-6.9, 4.52, 23.83], [-3.56, 2.62, 23.79], [-5.79, 2.32, 23.63], [-2.64, 5.88, 23.43], [-8.19, 2.98, 22.74], [-6.22, 6.29, 22.46], [-4.38, 4.84, 21.72], [-4.17, 2.54, 21.43], [-6.5, 2.27, 21.28], [-7.55, 4.8, 21.31], [-2.35, 6.06, 21.27], [-2.1, 3.66, 20.92], [-4.78, 6.51, 20.26], [-5.82, 4.07, 20.07], [-3.94, 2.85, 19.17], [-0.76, 6.48, 19.18], [-2.9, 5.87, 19.15], [-4.5, 7.26, 18.06], [-6.74, 7.03, 18.54], [-7.1, 4.71, 18.25], [-4.56, 4.7, 18.08], [1.29, 3.77, 29.34], [-8.64, 5.48, 29.07], [-1.09, 4.59, 28.79], [-10.73, 3.03, 28.75], [-0.18, 2.23, 28.88], [-2.37, 2.27, 28.51], [0.92, 5.84, 28.44], [-9.06, 7.42, 27.58], [-10.12, 4.9, 27.37], [-0.9, 4.99, 26.62], [-0.69, 2.64, 26.48], [-7.34, 6.75, 26.26], [-11.4, 3.37, 26.26], [1.12, 6.04, 26.09], [1.32, 3.68, 25.91], [-8.65, 5.22, 25.16], [-9.64, 2.69, 24.89], [-0.44, 2.74, 24.19], [-0.24, 0.39, 23.99], [0.48, 6.0, 23.83], [-7.98, 7.05, 23.79], [1.58, 3.8, 23.63], [-10.02, 4.4, 23.43], [-0.79, 4.47, 22.71], [-1.8, 1.96, 22.44], [0.04, 0.63, 21.67], [-8.6, 7.06, 21.49], [0.94, 3.84, 21.3], [-0.11, 6.3, 21.39], [-9.75, 4.72, 21.12], [-6.48, 7.91, 20.98], [-0.26, 2.3, 19.99], [1.56, 5.79, 19.92], [-8.9, 6.92, 19.2], [-8.07, 3.07, 19.51], [-10.08, 4.75, 18.51], [0.37, 4.27, 18.84], [-1.85, 3.97, 18.65], [-1.72, 1.56, 18.31], [-10.8, 3.02, 19.64]], "largest_force_eV_per_A": 0.066}, "notes_on_the_results": {"warnings": ["The joined cell has rearranged, moving an atom of Ni in NiSi by 2.1 Å, and another search could end elsewhere."]}, "run_times": ["structure search with the learned potential PET-MAD and D3 (152 atoms): 332 s on 16 vCPUs (Intel Xeon).", "r²SCAN+rVV10 relaxation of a slab in our DFT code, 8 runs (72 to 152 atoms): 171 to 3,858 s each on 16 vCPUs (Intel Xeon).", "r²SCAN+rVV10 single point of a slab in our DFT code, 4 runs (72 to 152 atoms): 207 to 902 s each on 60 vCPUs (AMD EPYC, Intel Xeon).", "r²SCAN+rVV10 single point of a slab in our DFT code, 3 runs (80 atoms): 129 to 249 s each on 16 vCPUs (Intel Xeon)."]}